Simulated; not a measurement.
{"formula": "RbMn3AlO8", "space_group": "Cm", "property": "relaxed structure and formation energy", "method": {"name": "r²SCAN+U (U = 1.7 eV on Mn)", "program": "dft", "known_error": "On oxides and halides with a U in our tests, it missed measured formation enthalpies by 0.03 eV per atom and volumes by 1% on average. Its competing phases and elements may have used any of our builds. Put on one zero, their energies agreed within 0.13 meV per atom in nine of ten, but about one magnetic run in fifty ended in another state."}, "notes": ["A learned potential took the relaxation's first steps, and DFT finished it. No distortion of lower symmetry was looked for, except any that an order of spins or orbitals brings, so the crystal may be unstable against one.", "The hull is built from a list of measured and predicted phases of these elements, in the same method. Most of those were relaxed by a learned potential and then loosely by DFT, which in a few left the potential's cell as it was.", "The energies of the metals with a U, and of O₂, F₂ and Cl₂, each have a shift that is fitted to measured formation enthalpies.", "A label such as Mn1 counts that element's sites, in the structure's order.", "The formation energy is relative to bcc Rb, Mn's fitted energy, fcc Al and O₂'s fitted energy.", "Our list of phases has no other structure of this formula, so none was compared.", "Its gap is called direct or indirect in the zone of the magnetic cell, which is twice as large as the crystal's primitive cell and folds its bands.", "In our tests on oxides, the gap in r²SCAN with a U missed measured ones by 0.5 eV on average, and was about as often too wide as too narrow.", "r²SCAN+U can choose the wrong magnetic order, or give one to a crystal that really has none."], "structure": {"cell": {"a": 13.772, "b": 2.891, "c": 9.746, "beta": 134.85}, "sites": [["Rb", "2a", 0, 0, 0], ["Mn", "2a", 0.1591, 0, 0.8251], ["Mn", "2a", 0.3379, 0, 0.4829], ["Mn", "2a", 0.6681, 0, 0.5143], ["Al", "2a", 0.8519, 0, 0.1877], ["O", "2a", 0.0449, 0, 0.3766], ["O", "2a", 0.2989, 0, 0.6418], ["O", "2a", 0.336, 0, 0.2933], ["O", "2a", 0.346, 0, 0.0506], ["O", "2a", 0.6555, 0, 0.9484], ["O", "2a", 0.6695, 0, 0.7083], ["O", "2a", 0.7058, 0, 0.3582], ["O", "2a", 0.9602, 0, 0.6208]], "relaxed_in": "r²SCAN+U (U = 1.7 eV on Mn)", "before_relaxation": {"source": "a guess, made by putting other elements into another crystal's structure, and relaxing or resizing it with learned potentials", "space_group": "Cm", "cell": {"a": 13.784, "b": 2.884, "c": 9.741, "beta": 134.83}, "sites": [["Rb", "2a", 0, 0, 0], ["Mn", "2a", 0.1586, 0, 0.8245], ["Mn", "2a", 0.3376, 0, 0.4823], ["Mn", "2a", 0.6676, 0, 0.5134], ["Al", "2a", 0.8512, 0, 0.1863], ["O", "2a", 0.0446, 0, 0.3771], ["O", "2a", 0.2983, 0, 0.6405], ["O", "2a", 0.3361, 0, 0.2933], ["O", "2a", 0.3457, 0, 0.0507], ["O", "2a", 0.6554, 0, 0.9486], ["O", "2a", 0.6714, 0, 0.7105], ["O", "2a", 0.7055, 0, 0.3578], ["O", "2a", 0.9603, 0, 0.622]]}}, "values": {"formation_energy_eV_per_atom": -2.226, "energy_above_hull_meV_per_atom": 0, "band_gap_eV": 2.11, "gap_is_direct": false, "least_direct_gap_eV": 2.14, "density_g_per_cm3": 4.89, "volume_Å3_per_atom": 10.58, "magnetic_order": "antiferromagnetic", "kind_of_order_is_decided_in_this_method": true, "net_moment_μB_per_formula_unit": 0.0, "dimensions_of_bonding": 3, "is_polar": true, "nearest_neighbours_Å": {"Mn–O": 1.83, "Al–O": 1.87, "Rb–O": 2.88}, "neighbours": {"Rb": "12 O at 2.88 to 3.33 Å and 2 Rb at 2.89 Å", "Mn1, Mn2 and Mn3": "6 O at 1.83 to 1.96 Å [MnO₆ octahedron, angles 81 to 100°]", "Al": "6 O at 1.87 to 1.96 Å [AlO₆ octahedron, angles 80 to 101°]", "O1": "1 Al at 1.89 Å, 2 Mn at 1.89 Å and 1 Rb at 3.26 Å", "O2 and O7": "3 Mn at 1.92 to 1.96 Å and 2 Rb at 2.88 to 2.89 Å", "O3": "1 Mn at 1.83 Å, 2 Al at 1.87 Å and 1 Rb at 3.31 Å", "O4": "1 Mn at 1.86 Å, 2 Al at 1.93 Å and 2 Rb at 2.88 Å", "O5": "2 Mn at 1.90 Å, 1 Al at 1.96 Å and 2 Rb at 2.91 Å", "O6 and O8": "3 Mn at 1.88 to 1.94 Å and 1 Rb at 3.25 to 3.33 Å"}, "shortest_distances_of_other_pairs_Å": {"Mn–Mn": 2.89, "Al–Al": 2.89, "Mn–Al": 2.9, "Rb–Al": 3.57, "Rb–Mn": 3.57}, "lowest_mixture_of_other_formulas": [{"formula": "RbMn6O12", "space_group": "P-1", "share_of_atoms": 0.676, "formation_energy_eV_per_atom": -1.944, "structure_is_from": "the Materials Project"}, {"formula": "RbAl11O17", "space_group": "P6_3/mmc", "share_of_atoms": 0.203, "formation_energy_eV_per_atom": -3.336, "structure_is_from": "the Materials Project"}, {"formula": "Rb2MnO4", "space_group": "Pnma", "share_of_atoms": 0.12, "formation_energy_eV_per_atom": -1.685, "structure_is_from": "OQMD"}, {"formula": "O2", "share_of_atoms": 0.001}], "energy_above_that_mixture_meV_per_atom": -33}, "notes_on_the_results": {"notes": ["Through its 6 O, Mn1 shares edges with 2 Mn and 2 Al, and corners with 4 Mn (Mn–O–Mn 130 to 131°). Through their 6 O, Mn2 and Mn3 each share edges with 4 Mn, and corners with 2 Mn (Mn–O–Mn 130 to 131°) and 2 Al. Through its 6 O, Al shares edges with 2 Mn and 2 Al, and corners with 4 Mn. That count leaves out Rb.", "The relaxed crystal is itself among the listed phases, one built by analogy with a form of RbAlTi₃O₈.", "Occupations of the d shells' natural orbitals, out of 1 for each spin, with U = 1.7 eV on Mn: Mn1, majority 0.99 × 3, 0.51, 0.47 and minority 0.33, 0.32, 0.13, 0.12, 0.10; Mn2, majority 0.99 × 3, 0.50, 0.47 and minority 0.32 × 2, 0.15, 0.13, 0.09; Mn3, majority 0.99 × 3, 0.49 × 2 and minority 0.33, 0.31, 0.14, 0.13, 0.09."]}, "run_times": {"relaxation_and_ground_state": ["The learned potential PET-OMat, first guess at the structure, which DFT may not use (13 atoms): 10 s on 4 vCPUs (AMD EPYC).", "r²SCAN+U single point, 8 runs (13 atoms): from 9 s (80 k-points, spin-polarised, light settings) to 16 s (96 k-points, spin-polarised, light settings) on 4 vCPUs, summing to 99 s.", "r²SCAN+U single point, 24 runs (spin-polarised): from 5 s (26 atoms, 40 k-points, light settings) to 48 s (13 atoms, 324 k-points) on 16 vCPUs, summing to 5.6 min.", "r²SCAN+U relaxation, 3 runs (spin-polarised): from 7 s (13 atoms, 81 k-points, 5 steps) to 19 s (13 atoms, 81 k-points, 6 steps) on 16 vCPUs (AMD EPYC), summing to 38 s.", "r²SCAN+U single point with band energies, 2 runs (26 atoms, 160 k-points, spin-polarised): 31 s (bands at 73 k-points) and 74 s (bands at 49 k-points) on 16 vCPUs.", "Together these used 2.2 vCPU-hours."]}}